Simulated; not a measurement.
{"material": "amorphous B₈₀H₂₀ at 1.748 g/cm³", "nominal_atomic_percent": {"B": 80.0, "H": 20.0}, "how_its_cells_were_made": "Learned potentials (NEPs) cooled 6 melts of about 115 atoms (starting temperature 2100 to 2300 K) at 4.7 to 20 K/ps, at the stated density. Of several coolings of each, the amorphous one of lowest energy was annealed by the learned potential PET-MAD. The amorphous ones were 6 from NEP89. VASP, in r²SCAN+rVV10 without spin, then relaxed each glass's atoms at 0 K. Springs hindered gas molecules from forming while it was hot. The density is an input. So fast a quench leaves far more dangling bonds than a real film has, and the composition may really crystallise or unmix.", "caution": "Some of these results are doubtful; see the notes after them.", "cell": "Number 6 of 6. One cell's values scatter about the glass's.", "atoms_in_the_cell": {"B": 91, "H": 23}, "structure": {"method": "A learned potential's quench, last relaxed in r²SCAN+rVV10 by our DFT code.", "cubic_cell_side_angstrom": 9.853, "positions_angstrom": {"B": [[2.88, 3.07, 2.99], [8.96, 7.36, 7.54], [2.31, 1.72, 0.25], [7.05, 0.16, 3.2], [0.77, 4.87, 0.94], [3.06, 7.91, 3.41], [3.16, 8.27, 0.51], [0.68, 7.47, 8.38], [7.3, 7.23, 0.97], [4.37, 3.37, 3.74], [1.97, 7.26, 7.06], [5.65, 1.36, 8.04], [7.03, 5.3, 6.45], [0.15, 4.67, 3.99], [5.85, 3.01, 2.68], [0.32, 4.81, 7.15], [2.83, 4.64, 5.45], [2.87, 6.46, 0.87], [9.09, 5.09, 0.03], [3.42, 1.92, 4.46], [7.56, 1.02, 5.84], [1.46, 5.85, 8.13], [3.27, 9.12, 2.12], [1.81, 3.54, 0.34], [5.76, 9.49, 7.65], [6.2, 5.25, 4.94], [6.9, 9.31, 6.32], [0.83, 2.24, 9.37], [1.76, 2.16, 3.99], [7.1, 1.69, 2.42], [9.49, 5.89, 8.37], [1.71, 3.93, 4.14], [1.54, 7.67, 0.32], [1.39, 0.41, 4.26], [1.11, 6.99, 5.49], [0.21, 8.89, 0.3], [0.81, 0.73, 0.46], [3.12, 2.9, 1.32], [3.21, 4.81, 3.62], [1.77, 9.33, 1.18], [6.21, 4.43, 1.72], [1.7, 9.05, 3.01], [9.85, 6.48, 4.11], [9.81, 3.47, 0.49], [6.79, 6.5, 3.87], [8.05, 8.13, 6.42], [1.37, 6.37, 1.72], [5.17, 9.22, 5.98], [4.61, 3.61, 1.52], [3.61, 4.36, 0.28], [1.45, 7.27, 3.34], [3.87, 7.48, 1.92], [4.66, 0.97, 5.27], [0.61, 8.04, 1.88], [6.62, 0.43, 1.45], [9.81, 2.01, 3.84], [6.8, 2.22, 6.95], [7.06, 4.6, 3.42], [7.22, 0.65, 7.59], [8.5, 8.88, 3.09], [9.7, 5.54, 2.49], [7.54, 4.59, 0.57], [6.21, 2.05, 5.3], [8.78, 3.85, 3.24], [3.88, 3.28, 5.65], [4.51, 4.68, 4.81], [9.21, 7.1, 5.69], [5.97, 3.56, 4.49], [5.08, 2.09, 6.59], [8.77, 8.18, 1.36], [1.77, 5.63, 6.37], [8.66, 5.71, 6.77], [6.23, 0.25, 4.86], [2.16, 5.21, 9.58], [0.57, 8.31, 6.56], [7.54, 3.36, 2.14], [2.85, 6.26, 2.7], [6.14, 7.36, 2.39], [9.35, 1.81, 0.61], [8.32, 7.53, 4.27], [7.17, 8.72, 1.93], [2.26, 2.91, 5.52], [0.14, 5.51, 5.59], [0.57, 9.8, 5.66], [9.12, 1.03, 5.11], [8.54, 6.11, 1.38], [4.38, 0.55, 7.02], [8.9, 2.25, 2.29], [8.63, 0.81, 3.41], [6.9, 8.29, 3.65], [6.94, 5.9, 2.15]], "H": [[8.33, 1.54, 0.07], [4.01, 0.18, 2.24], [0.58, 2.1, 8.22], [6.83, 7.15, 9.74], [3.21, 1.33, 9.42], [5.39, 1.83, 9.09], [6.25, 5.39, 7.36], [6.81, 4.66, 9.46], [8.12, 0.45, 8.33], [3.04, 7.75, 7.16], [3.26, 0.45, 7.42], [5.89, 0.46, 0.52], [4.71, 8.16, 5.74], [7.33, 3.26, 7.25], [0.24, 3.64, 7.28], [4.34, 4.34, 9.18], [5.65, 8.62, 8.45], [3.81, 8.66, 9.45], [4.43, 3.17, 6.85], [5.09, 7.39, 1.64], [3.63, 8.02, 4.43], [1.72, 2.46, 6.47], [9.57, 2.24, 5.18]]}}, "density": {"method": "It's an input.", "g_per_cm3": 1.75}, "pressure": {"method": "The static pressure at that density, in r²SCAN+rVV10 by our DFT code.", "known_error": "It was within 1.5 GPa of VASP's in 19 films. It depends on the quench, and isn't a prediction of a deposited film's stress.", "gpa": -5.4}, "thermal_conductivity": {"method": "Calculated by the harmonic theory of Allen and Feldman, in r²SCAN+rVV10 without spin, by our plane-wave PAW DFT code. That relaxed the cell's atoms again at its volume, to 0.003 eV/Å, and found its force constants by perturbation theory, at 500 eV and the k-point (¼, ¼, ¼). They were interpolated to 4×4×4 wavevectors. The long-ranged forces of the Born charges are left out in this cell, where the filled and empty levels at that k-point, which may be a defect's, lie within 0.5 eV, and the levels there are smeared by 0.05 eV. A mode's diffusivity sums its couplings to the others by the heat flux, and we gave that sum's delta function a Gaussian's standard deviation of 2 meV, which is four spacings of the lower half of the modes. The modes have Bose–Einstein statistics, and the structure is frozen at every temperature. Anharmonicity, the long free paths of sound waves, any electrons' heat and a film's interfaces are left out.", "known_error": "It failed its check, and can read far too low. For 17 films of silicon nitride, silicon and carbon at room temperature, it gave a median 0.7 of the measured value, and 0.4 to 1.0 for eight in ten. It told them apart no better than one constant does. Hydrogenated silicon came out at a third of the measured value, and a bulk diamond-like carbon at under a tenth. Three carbon films read 0.8 to 1.5 at room temperature, and 0.4 to 0.9 at 100 K.", "cautions": ["Some of these results are doubtful; see the notes after them."], "at_300_k_w_per_m_k": 0.854, "along_x_y_and_z_at_300_k_w_per_m_k": [0.884, 1.04, 0.64], "by_temperature_w_per_m_k": {"100 K": 0.314, "150 K": 0.487, "200 K": 0.636, "250 K": 0.758, "300 K": 0.854, "400 K": 0.985, "500 K": 1.06, "600 K": 1.11}, "notes_on_the_results": {"cautions": ["In this cell, halving or doubling the Gaussian changes the value at 100 K by 23%."]}}, "notes_on_the_results": {"caution": ["Some or all of this glass's cells have partly unmixed, into domains about as wide as a cell. So the values can depend on the cell's size, and needn't be a uniform glass's."]}, "run_times": ["r²SCAN+rVV10 relaxation, perturbation theory and Allen–Feldman sums in our DFT code (114 atoms): 336 s on 16 vCPUs (AMD EPYC)."]}